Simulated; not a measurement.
{"formula": "Ti3Te2Se2", "space_group": "C2/m", "property": "magnetic ground state among collinear orders", "method": {"name": "r²SCAN", "program": "dft", "known_error": "On metals with no moment on V to Ni or in an f shell in our tests, it told rightly whether a magnet has a net moment or is an antiferromagnet in 4 of 7, gave moments to 7 of 18 that have no magnetic order, and made weak magnets' moments several times too large. Its competing phases and elements may have used any of our builds. Put on one zero, their energies agreed within 0.13 meV per atom in nine of ten, but about one magnetic run in fifty ended in another state."}, "notes": ["The moments are spins alone, and a site's is that within a sphere whose radius is about 0.4 of its atom's shortest bond.", "A label such as Ti1 counts that element's sites, in the structure's order.", "The values with spin–orbit coupling rest on a further run, with no atom moved and the spins started along c. All the others leave it out.", "Without a U, r²SCAN can turn an insulating sulfide or selenide with moments into a metal, as r²SCAN did GaV₄S₈ in our tests, though most such metals had no gap in HSE06 either."], "caution": "Some of these results are doubtful; see the notes after them.", "structure": {"cell": {"a": 12.697, "b": 3.715, "c": 6.725, "beta": 99.43}, "sites": [["Ti", "2a", 0, 0, 0], ["Ti", "4i", 0.2501, 0, 0.8069], ["Te", "4i", 0.1324, 0, 0.3759], ["Se", "4i", 0.3845, 0, 0.139]], "relaxed_in": "r²SCAN", "starting_structure": "a calculated one from the Alexandria database"}, "values": {"magnetic_order": "ferrimagnetic", "kind_of_order_is_decided_in_this_method": true, "net_moment_μB_per_formula_unit": 0.49, "magnetisation_T": 0.037, "site_moments_μB": {"Ti1": -0.95, "Ti2": 0.66}, "spin_polarisation_at_fermi_level_percent": -29, "with_spin_orbit": {"sizes_of_spin_moments_μB": {"Ti": {"from": 0.67, "to": 0.95}}, "net_spin_moment_μB_per_formula_unit": 0.51}, "without_it_on_the_same_k_points": {"sizes_of_spin_moments_μB": {"Ti": {"from": 0.67, "to": 0.95}}, "net_spin_moment_μB_per_formula_unit": 0.52}, "list_of_orders": [{"order": "the ground state's order (spins opposed in none of the Ti2–Ti2 pairs at 3.19 Å, all of the Ti1–Ti2 pairs at 3.62 Å, none of the Ti2–Ti2 pairs at 4.53 Å, all of the Ti1–Ti2 pairs at 5.19 Å and all at 5.82 Å)", "energy_meV_per_magnetic_atom": -63}, {"order": "spins opposed in none of the Ti2–Ti2 pairs at 3.19 Å, all of the Ti1–Ti2 pairs at 3.62 Å, all of the Ti2–Ti2 pairs at 4.53 Å, all of the Ti1–Ti2 pairs at 5.19 Å and none at 5.82 Å", "energy_meV_per_magnetic_atom": -58}, {"order": "spins opposed in half of the Ti2–Ti2 pairs at 3.19 Å, none of the Ti1–Ti2 pairs at 3.62 Å, half of the Ti2–Ti2 pairs at 4.53 Å, all of the Ti1–Ti2 pairs at 5.19 Å and none at 5.82 Å", "energy_meV_per_magnetic_atom": -42}, {"order": "parallel spins (0.5 μB on Ti)", "energy_meV_per_magnetic_atom": 0}]}, "ground_state": {"method": "r²SCAN", "program": "dft", "energy_above_hull_meV_per_atom": 64}, "notes_on_the_results": {"notes": ["By their coarse meshes of k-points, the list's energies can be several meV off.", "The polarisation is averaged over about 0.1 eV, and is negative since it favours the minority spin.", "The crystal lies 64 meV per atom above another structure of this formula, one from the Materials Project in space group C2/m too but with its atoms arranged differently.", "Spins are parallel out to 3.19 Å, and opposed in all of the Ti1–Ti2 pairs at 3.62 Å and in none of the Ti1–Ti1 pairs at 3.71 Å. The pairs that Te or Se bridges at over 140° are Ti–Se–Ti at 5.19 Å (167°), all opposed; and Ti–Te–Ti at 5.82 Å (173°), all opposed. Only some starts reach its moments, and DFT often gives such a metal moments that the real one lacks, so this one's may not be real.", "This is the lowest state found from 21 collinear starts. The list's distances and energies, per Ti, are from rougher runs with fewer k-points, on one structure close to the final one. With the two compared states relaxed and with the full k-points, this state lies 46 meV per Ti below the state without moments. The list leaves out further states, from −25 up."]}}